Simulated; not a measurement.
{"formula": "Cs2PtI4Br2", "space_group": "I4/mmm", "property": "Bader charges", "method": {"name": "r²SCAN+rVV10, with Bader's analysis of the density", "program": "our DFT code", "known_error": "In our tests on over 100 crystals, our DFT code's and VASP's mean charges of an element differed by 0.01 e in the median, and by about 0.3 e at most, in perchlorates, where our DFT code's match a calculation with all the electrons."}, "notes": ["A Bader charge is not an oxidation state: in a salt it's usually smaller, and in an alloy it also counts how the atoms share the space.", "Our own script averages the atoms' charges, and gives any maximum of the density on a bond between two like atoms of a non-metal or metalloid to those atoms.", "The values leave out spin–orbit coupling."], "caution": "The crystal's structure or ground state is in some doubt; see the notes after the results.", "values": {"mean_charges_e": {"Cs": 0.83, "Pt": 0.33, "I": -0.28, "Br": -0.43}, "mean_basin_volumes_Å3": {"Cs": 37.5, "Pt": 17.7, "I": 44.2, "Br": 36.8}}, "structure": {"cell": {"a": 7.841, "c": 11.176}, "sites": [["Cs", "4d", 0, 0.5, 0.25], ["Pt", "2a", 0, 0, 0], ["I", "8h", 0.2425, 0.2425, 0], ["Br", "4e", 0, 0, 0.2239]], "relaxed_in": "r²SCAN+rVV10", "starting_structure": "a calculated one from the Alexandria database"}, "ground_state": {"method": "r²SCAN+rVV10", "program": "our DFT code", "energy_above_hull_meV_per_atom": 9, "magnetic_order": "none"}, "notes_on_the_results": {"notes": ["The remaining notes are on the crystal's structure and ground state.", "In r²SCAN+rVV10, a gap as narrow as this crystal's is often half the real one, or less."]}, "run_times": {"this_property": ["Our DFT code, r²SCAN+rVV10 single point with Bader charges (9 atoms, 5×5×5 k-mesh): 36 s on 4 vCPUs (Intel Xeon)."]}}